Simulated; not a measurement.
{"formula": "ZnIn2Se2S2", "space_group": "P1", "property": "point defect", "of": {"defect": "N on Se's site", "site": ["Se", "1a", 0.1322, 0.6447, 0.7328]}, "method": {"name": "HSE06 supercell at one k-point, with the atoms held where r²SCAN+rVV10 left them after a search in PBEsol, and corrected for its size", "program": "VASP 6.6.1, with our DFT code for the band gap and the permittivities, and pydefect 0.10.1 for the correction"}, "notes": ["Only the nearest neighbours are listed, so longer bonds may be left out.", "The remaining notes are on the crystal's structure and ground state.", "The gap in r²SCAN+rVV10 is typically 20 to 30% too narrow, by our tests."], "caution": "Some of these results are doubtful; see the notes after them.", "values": {"host_band_gap_eV": 2.18, "stable_charges": [0, -1], "transition_levels": [{"charges": "0/-1", "above_valence_band_eV": 1.12, "below_conduction_band_eV": 1.06}]}, "structure": {"cell": {"a": 5.554, "b": 5.603, "c": 6.878, "alpha": 113.34, "beta": 113.83, "gamma": 89.97}, "sites": [["Zn", "1a", 0, 0, 0], ["In", "1a", 0.5019, 0.4864, 0.0034], ["In", "1a", 0.7421, 0.2404, 0.5018], ["Se", "1a", 0.1322, 0.6447, 0.7328], ["Se", "1a", 0.9236, 0.8591, 0.2698], ["S", "1a", 0.3499, 0.3689, 0.2528], ["S", "1a", 0.6189, 0.0925, 0.7507]], "relaxed_in": "r²SCAN+rVV10", "starting_structure": "a calculated one from the Open Quantum Materials Database"}, "ground_state": {"method": "r²SCAN+rVV10", "program": "our DFT code", "energy_above_hull_meV_per_atom": 18, "magnetic_order": "none"}, "notes_on_the_results": {"notes": ["Charges from +1 to −1 were calculated, in a supercell of 49 atoms whose images lie 10.5 Å apart. There, at one mean-value k-point, away from Γ, VASP relaxed ten defect structures with PBEsol, and then, with r²SCAN+rVV10, the best at each charge that the defect held. A relaxation stops, often at its first step in the second functional, once it is predicted to gain under 4 meV more in the first or 8 meV in the second, and that gain is counted. One that runs out of steps may have up to 50 meV left. The size correction (after Kumagai and Oba) uses a static permittivity of 9.3 to 10.2 by axis. Of two sites it is on the one that is lowest at a charge of −1, by 0.02 eV in PBEsol. Its other charges were started only there, and on another site its levels may differ.", "VASP then ran HSE06 on two of the defect's structures and on the perfect cell, with the atoms held. Those are the states that were stable in r²SCAN or might become so, and the hybrid hasn't tested any other charge. The valence-band top is the perfect cell's highest level, moved by r²SCAN's step from its k-point to the true top, and the gap of 2.2 eV is HSE06's by our DFT code.", "As the Fermi level rises through the gap, the defect's charge goes from 0 to −1. (0/−1) lies 1.12 eV above the valence-band top and 1.06 eV below the conduction-band bottom. No positive state was found to be stable in the gap.", "Counting from the valence-band top, the study from r²SCAN+rVV10's energies, in the same gap, has (0/−1) at 1.03 eV.", "At a charge of −1, it has 1 Zn at 1.92 Å and 2 In at 2.08 Å, where Se had 1 Zn at 2.46 Å and 2 In at 2.59 Å, and lies 0.4 Å off the site. At a charge of 0, with one unpaired electron and 85% of the atoms' spin on one N, it has 1 Zn at 1.97 Å and 2 In at 2.17 Å, where Se had 1 Zn at 2.46 Å and 2 In at 2.59 Å, and lies 0.7 Å off the site."], "on_the_method": {"known_error": "Only two deep acceptors' levels were checked, which were 0.06 and 0.13 eV deeper than measured."}}, "run_times": {"this_property": ["Our DFT code, r²SCAN single point (7 atoms, 4×4×4 k-mesh): 13 s on 4 vCPUs (AMD EPYC).", "Our DFT code, r²SCAN single point (7 atoms, 294 k-points): 16 s on 16 vCPUs (AMD EPYC).", "Our DFT code, r²SCAN single point with band energies (7 atoms, 4×4×4 k-mesh, bands at 202 k-points): 14 s on 16 vCPUs (AMD EPYC).", "Our DFT code, r²SCAN single point with band energies (7 atoms, 4×4×4 k-mesh, bands at 7 k-points): 12 s on 4 vCPUs (AMD EPYC).", "Our DFT code, HSE06 single point (7 atoms, 4×4×4 k-mesh): 50 s on 16 vCPUs (AMD EPYC).", "Our DFT code, r²SCAN single point with band energies (7 atoms, 150 k-points, bands at 4 k-points): 27 s on 4 vCPUs (Intel Xeon).", "Our DFT code, r²SCAN DFPT Γ-point phonons, permittivity and Born charges with their ground state (7 atoms, 96 k-points, 294-point k-mesh for the density and further k-points of its own for the field's response): 85 s on 16 vCPUs (AMD EPYC).", "pydefect, finite-size charge corrections, 10 runs: 2 to 3 s each on 4 vCPUs, summing to 22 s.", "Its runs, timed or not, include those on the perfect crystal, and the semilocal search for the defect's structures."]}}